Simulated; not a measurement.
{"film": "amorphous In–Ga–Zn oxide (In:Ga:Zn = 4:1:1)", "defect": "one H in an oxygen vacancy", "method": "Plane-wave PAW DFT in VASP 6.6.1, with the potentials In_d, Ga_d_GW, Zn, O and H, at 450 eV, in a periodic amorphous cell of about 72 metal atoms, made self-consistent at the one k-point (¼, ¼, ¼). Each run begins with a rough one in PBEsol, which in a charged cell gives a BRMIX warning, as it starts from neutral atoms. Every run is a single point at a structure that r²SCAN relaxed in our DFT code, in a cell that a learned potential had quenched. A defect's structure is a minimum from a search about one site. It needn't be the lowest there, nor its charge the stable one. The cell has one defect for about 100 O, and a uniform background cancels any charge. Its O are matched to the perfect film's by the least movement, which also names any vacant site, and a distance from the defect is from the nearest of that site and its H. r²SCAN and LAK are meta-GGAs, and HSE06 is a screened hybrid. A quadrupole coupling, as NMR sees it, is C_Q = eQV_zz/h, where V_zz is the largest principal value in size of the electric field gradient at the nucleus, with the atoms at rest and no spin. η is that tensor's asymmetry, from 0 to 1, and near 1 the sign of C_Q means little. Q is 2.85783 for ²H, −25.58 for ¹⁷O, 772 for ¹¹⁵In, 107 for ⁷¹Ga and 122 for ⁶⁷Zn, in mb (Pyykkö, Mol. Phys. 116, 1328, 2018), the last good to 8%. The cores are frozen, so their polarisation is left out. The atoms described are any H, any hydroxyl's O, the nearest metal to any H on metal and, where electrons are trapped, the nearby metal or pair of metals whose spheres gain most s electrons in r²SCAN. Beside an H, those must also match the metals that hold the electrons in our DFT code. If that leaves no O or no metal, the most changed one is added, which is that within 4 Å whose 1s level the defect moves most, up or down. In, Ga and Zn count as bonded to O within 2.65, 2.35 and 2.5 Å, and to H within 2.45, 2.2 and 2.25, and H to O within 1.3.", "film's_making": "The film is modelled by 7 cubic, periodic and stoichiometric cells of 174 atoms, with no surface and no hydrogen of their own. A learned potential cooled each from a melt, at 10 K/ps from 1,900 to 700 K, at no pressure. 1 more of this film's cells was dropped for beginning to crystallise. r²SCAN relaxed the cells to zero pressure, though a cube keeps a shear stress of about 1 GPa, and aged them: it put a vacancy (neutral, and +2) or a proton at each O, or a hydride beside each metal atom, relaxed, undid that and relaxed again, and kept any form that was over 0.04 eV lower with no O–O or metal–metal bond. A wider search can still find lower ones. A sputtered or ALD film isn't made so, and its structure may differ.", "known_errors": "Against PySCF's r²SCAN with all electrons in 11 small molecules, the gradients at In, Ga and Zn were on average 10 to 12% too small with the usual potentials, and 2 to 4% with semicore ones, which free the next s and p shells. With either they were about 4% too small at O, and 3% too large at H. In four cells of amorphous InGaZnO₄, semicore potentials raised In's by 10%, Ga's by 9% and Zn's by 4%. No value here is corrected for that. In five defects' cells with the usual potentials, a cutoff of 600 eV or four k-points moved an element's in r²SCAN by under 1% on average. No larger cell was tried, and no second code has repeated a film.", "lab_check": "Against seven measured couplings of Zn, Ga and O in crystalline oxides and hydroxides, r²SCAN's median miss was 20%, which misses our bar of 15%, LAK's 20% and HSE06's 18%. r²SCAN's were 20 to 26% too small at three Ga, 43% at the one Zn, and up to 17% too large at three O. With semicore potentials, which we tried afterwards, its median miss was 18%. We found none at In or H, or in a film.", "series": "Quadrupole couplings: single H atoms in oxygen vacancies in amorphous In–Ga–Zn oxide (In:Ga:Zn = 4:1:1)", "cell": {"name": "cell 7, site 169", "atoms_with_no_defect": "In48 Ga12 Zn12 O102", "side_Å": 13.24, "film's_density_g/cm³": 6.37}, "charge": "+1", "hydrogen_is": "H on metal", "metals_about_the_vacant_site_in_the_perfect_film": "In4", "atoms_within_4_Å_of_the_defect_or_described_below,_by_their_numbers_in_this_cell,_xyz_in_Å": "the vacant site: 0.20 -0.21 -0.28; H 173: 0.00 0.00 0.00; In 1: -1.53 0.86 -0.82; In 45: -0.83 -0.68 1.70; In 33: 0.16 -1.89 -2.15; O 167: -1.75 -1.05 -1.82; In 20: 2.64 0.41 -1.01; O 154: -0.43 1.33 2.40; O 95: 2.64 0.11 1.01; O 132: -2.70 -0.05 0.69; O 151: 1.78 -0.73 -2.53; Ga 52: -0.08 2.74 1.24; O 122: 0.78 -1.71 2.46; O 94: 1.60 2.61 0.54; O 92: 0.81 -3.27 -0.69; O 82: -1.59 2.79 0.12; O 149: -0.89 1.84 -2.60; O 120: -1.77 -2.76 0.79; In 34: 2.78 -1.86 1.68; O 87: 2.39 2.18 -2.11; In 10: -3.46 -1.75 -0.44; O 131: 3.58 -2.19 -0.28; Ga 50: -0.67 -4.09 0.09", "nuclei": [{"nucleus": "²H of atom 173", "is": "an H on metal", "neighbours_(and_how_many_O_each_metal_has)": "In at 1.94 Å (5 O), In at 2.01 Å (5 O); nearest O at 2.73 and 2.77 Å", "C_Q_MHz": {"r²SCAN": -0.027, "LAK": -0.028, "HSE06": -0.028}, "η": {"r²SCAN": 0.69, "LAK": 0.67, "HSE06": 0.69}}, {"nucleus": "¹⁷O of atom 151", "is": "the most changed O within 4 Å", "neighbours_(and_how_many_O_each_metal_has)": "In at 2.03 Å (4 O), Zn at 2.05 Å (5 O), In at 2.09 Å (4 O)", "from_the_defect_Å": 2.8, "in_the_perfect_film": "Zn at 1.97 Å (5 O), In at 2.05 Å (5 O), In at 2.13 Å (6 O)", "moved_from_there_Å": 0.08, "in_the_perfect_film_in_r²SCAN": {"C_Q_MHz": 5.35, "η": 0.42}, "C_Q_MHz": {"r²SCAN": 5.96, "LAK": 5.55, "HSE06": 6.23}, "η": {"r²SCAN": 0.46, "LAK": 0.46, "HSE06": 0.47}}, {"nucleus": "¹¹⁵In of atom 1", "is": "the nearest metal to an H on metal", "neighbours": "O at 2.12, 2.13, 2.15, 2.16 and 2.19 Å; H at 1.94 Å; nearest metal In at 2.98 Å", "from_the_defect_Å": 1.94, "in_the_perfect_film": "O at 2.10, 2.13, 2.14, 2.16, 2.19 and 2.21 Å; nearest metal In at 2.97 Å", "moved_from_there_Å": 0.08, "in_the_perfect_film_in_r²SCAN": {"C_Q_MHz": -102, "η": 0.57}, "C_Q_MHz": {"r²SCAN": -107, "LAK": -107, "HSE06": -114}, "η": {"r²SCAN": 0.78, "LAK": 0.75, "HSE06": 0.79}}], "other_atoms_within_4_Å": {"columns": "the atom (and its neighbours), its distance from the defect in Å, C_Q in MHz in the perfect film in r²SCAN, the same here in r²SCAN, LAK and HSE06, and η here in r²SCAN", "rows": ["In 45 (5 O and 1 H, was 6 O) 2.01 170 178 176 -188 0.99", "In 33 (4 O, was 5 O) 2.51 -184 -261 -258 -277 0.77", "O 167 (In4) 2.62 2.65 -2.69 -2.60 -2.79 0.95", "In 20 (4 O, was 6 O) 2.62 -253 -248 -245 -264 0.47", "O 154 (In2Ga) 2.77 5.73 5.66 5.14 5.97 0.21", "O 95 (In3) 2.78 5.64 5.71 5.32 5.98 0.34", "O 132 (In4) 2.78 -2.11 1.98 1.86 2.10 0.55", "Ga 52 (4 O) 3.01 13.2 13.4 13.4 13.8 0.47", "O 122 (In3) 3.10 5.85 6.10 5.57 6.42 0.21", "O 94 (InGaZn, was In2GaZn) 3.11 -3.89 4.55 4.26 4.71 0.77", "O 92 (In2Ga) 3.15 5.30 5.12 4.74 5.41 0.31", "O 82 (In2Ga2) 3.21 4.58 4.59 4.23 4.80 0.53", "O 149 (In4) 3.28 2.65 3.00 2.75 3.23 0.66", "O 120 (In3Ga) 3.37 -2.59 -2.56 -2.37 -2.70 0.70", "In 34 (5 O) 3.63 188 203 200 214 0.91", "O 87 (In2Zn) 3.72 3.69 3.75 3.49 3.94 0.42", "In 10 (6 O) 3.90 -123 -165 -163 -172 0.86", "O 131 (In3) 3.92 4.69 4.08 3.70 4.35 0.42", "Ga 50 (4 O) 3.99 6.8 -7.3 -7.3 -7.6 0.96"]}, "run_times": ["r²SCAN ground state, with core levels and field gradients, in VASP, 2 runs (174 atoms): 529 to 917 s each on 16 vCPUs (Intel Xeon).", "LAK ground state, with core levels and field gradients, in VASP (174 atoms): 826 s on 16 vCPUs (AMD EPYC).", "HSE06 ground state, with core levels and field gradients, in VASP (174 atoms): 2,998 s on 16 vCPUs (AMD EPYC)."]}